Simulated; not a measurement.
{"formula": "SrMoSbO6", "space_group": "P-31c", "property": "Mössbauer parameters", "of": {"nucleus": "121Sb"}, "method": {"name": "r²SCAN", "program": "dft", "known_error": "In our tests its isomer shifts missed 16 measured ones by 0.5 mm/s on average, and its quadrupole couplings missed 83 measured ones of various elements, three of them Sb's, by 10% in the median."}, "notes": ["The parameters are for atoms at rest. Velocities are for the γ ray of 37.13 keV. They are calculated without the U, on the structure and in the magnetic order that r²SCAN+U gave. The coupling is eQVzz, for the ground level's tabulated quadrupole moment Q of −543 mb (Stone, IAEA, INDC(NDS)-0833, 2021).", "The hyperfine field rests on the calculated magnetic order, leaves out its orbital and dipolar parts, and isn't given as a value. At Sb in Pd₂MnSb it was 15% too large (Phys. Rev. C 13, OSTI 7362589).", "The isomer shift is against InSb, from the density at the nucleus by a straight line that is fitted to the measured shifts of 16 sites. In our tests that line put InSb itself at +0.47 mm/s, and not at zero. How well it ranks similar crystals hasn't been tested.", "Spin–orbit coupling is left out, which can move the gradients at and beside Sb. In our tests it moved some heavy elements' by next to nothing, and Bi's in Bi₂Se₃ by over half.", "The gradients are those of the magnetic state, whose order, uneven filling of the orbitals or slight distortion can give a site a gradient or an asymmetry that the structure's symmetry forbids.", "The remaining notes are on the crystal's structure and ground state.", "The gap in r²SCAN+U may be too narrow, but a U on Mo or W can also open a gap in a crystal that is really a metal.", "r²SCAN+U can choose the wrong magnetic order, or give one to a crystal that really has none.", "A U can give moments to a compound with one d electron that really has none, as it does the metal SrVO₃, and VO₂, whose ions really pair."], "caution": "The crystal's structure or ground state is in some doubt; see the notes after the results.", "structure": {"cell": {"a": 5.324, "c": 10.585}, "sites": [["Sr", "2b", 0, 0, 0], ["Mo", "2c", "1/3", "2/3", 0.25], ["Sb", "2d", "2/3", "1/3", 0.25], ["O", "12i", 0.0013, 0.3878, 0.1464]], "relaxed_in": "r²SCAN+U (U = 2.7 eV on Mo)", "starting_structure": "a calculated one from the Alexandria database"}, "values": {"sites": {"Sb": {"isomer_shift_mm_per_s": 6.99, "quadrupole_coupling_mm_per_s": -1.03, "Vzz_1e21_V_per_m2": 2.34, "asymmetry": 0.08, "Vzz_axis": "along c", "contact_hyperfine_field_T": null}}}, "ground_state": {"method": "r²SCAN+U", "program": "dft", "energy_above_hull_meV_per_atom": 89, "magnetic_order": "antiferromagnetic"}, "notes_on_the_results": {"notes": ["At Sb the calculation gives a contact hyperfine field of size 23.4 T.", "By Löwdin's projections, Sb's valence shell holds 1.01 s and 1.73 p electrons, of which the p orbital along the axis of Vzz holds 0.56 electrons, and the two across it 0.58 each on average. These counts move charge from anions to cations, so they compare only between sites with like neighbours, and to about 0.03 electron. In our tests an imbalance of under 0.2 electron followed the gradient poorly. In a few test crystals an s electron was worth about −19 mm/s of shift, and a p electron +1.", "The remaining notes are on the crystal's structure and ground state.", "The electrons with a U may settle in several states, and this is the lowest that a search found in this cell."]}, "run_times": {"this_property": ["r²SCAN single point, 3 runs (36 atoms, spin-polarised): from 35 s (24 k-points) to 82 s (72 k-points) on 16 vCPUs (AMD EPYC), summing to 3.2 min.", "r²SCAN single point with electric field gradients (36 atoms, 72 k-points, spin-polarised): 95 s on 16 vCPUs (AMD EPYC).", "Together these used 77 vCPU-minutes."]}}